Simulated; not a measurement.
{"material": "TaB on BAs(001)", "family": "metallic compounds on III–V and II–VI semiconductors", "design": {"semiconductor": "BAs", "face": "(001)", "contact": "TaB"}, "name": "TaB on BAs(001)", "semiconductor": "BAs", "semiconductor_face": "(001)", "contact": "TaB", "contact_structure": "relaxed from COD 2310099", "contact_space_group": "Cmcm", "spin": "none, so any magnetic order is left out", "terminating_element": null, "segregated_element": null, "method": "Periodic cells of alternating semiconductor and contact, each with two interfaces and its own orientation of the contact, which takes the strain. The learned potential PET-MAD chose each cell's endings and arrangement. Our DFT code then relaxed all but the semiconductor's middle in r²SCAN (PAW, 480 eV). A barrier joins r²SCAN's Fermi level to the bulk's HSE06 band edges through the electrostatic potential in that middle, with spin–orbit coupling in the valence edge. It and the interface energy are means of the cell's two interfaces. The interface energy is against the bulk semiconductor and the strained contact, whose strain energy is the learned potential's, at the chemical potentials given, which are in the middle of any range that is left free, and against the pure element for any added atoms. That with no reservoir has each cell at the potentials that favour it least, of those that the two crystals allow. A relaxation has settled once its forces are under 0.12 eV/Å and the next step promises under 0.03 eV, or once they are under 0.35 eV/Å and two steps have gained under 0.03 eV.", "check_against_measurements": {"summary": "This method failed its comparison with measurements on such contacts. Against 47 published barriers of cleanly laid contacts on III–V crystals, nearly all pure metals and two on an antimony-covered face, it was 0.30 eV off (root mean square), and 0.19 eV too low on average. The difference between two contacts on one crystal was 0.22 eV off, which is worse than the 0.17 eV of predicting none, though the difference between two semiconductors under one metal did beat that. These compounds, the ordered alloys and interface energies are unchecked. So these values are this method's, and aren't known to be a real contact's.", "properties": {}}, "notes": ["arsenic's chemical potential is against its layers as r²SCAN relaxed them, which lie much further apart than in grey arsenic", "every interface is clean and at 0 K; the search lets the outer 3 to 4 Å of each crystal mix, which for a reactive metal can take up most or all of the contact, as that may be only 11 Å thick", "the search is short and can miss the lowest arrangement, and the barriers have no image lowering or band bending", "the k-mesh is shifted to leave out the zone's centre, so states at a band's very edge aren't sampled; a negative barrier means that the Fermi level lies in the band, and its size is rough", "VASP supplied the band edges' small steps from the k-mesh to the true extrema, and the spin–orbit shift"], "electron_barrier_eV": 1.0, "hole_barrier_eV": 0.76, "hse06_band_gap_eV": 1.76, "interface_energy_J_per_m2": 2.62, "interface_energy_with_no_reservoir_J_per_m2": 2.65, "values_are": "means over the cells", "cells_without_a_result": 0, "barrier_standard_error_eV": 0.15, "barrier_standard_error_is": "from these cells' scatter", "chemical_potentials_against_the_elements_eV": {"B": -0.1, "As": -0.1, "Ta": -1.67}, "cells": [{"contact_face": "(021)", "contact_strains_percent": [3.2, -5.4], "area_angstrom2": 68.7, "formula": "As48B85Ta40", "electron_barrier_eV": 0.85, "hole_barrier_eV": 0.91, "interface_energy_J_per_m2": 2.41, "rough_electron_barriers_at_the_semiconductors_upper_and_lower_faces_from_the_field_in_its_middle_eV": [0.8, 0.91], "k_mesh": [4, 4, 1], "largest_force_eV_per_angstrom": 0.044, "relaxation_settled": true, "thickest_mixed_layer_angstrom": 0.0, "contact_atoms": 78, "contact_atoms_over_3.6_angstrom_from_the_semiconductors": 48, "structure_from_the_learned_potential": {"lattice_angstrom": [[6.769, 0.0, 0.0], [0.0, 10.154, 0.0], [-1.699, 0.283, 31.976]], "species": ["B", "B", "B", "B", "B", "B", "B", "B", "Ta", "Ta", "Ta", "Ta", "Ta", "Ta", "Ta", "Ta", "B", "B", "As", "As", "As", "As", "As", "As", "B", "B", "B", "B", "B", "B", "As", "As", "As", "As", "As", "As", "B", "B", "B", "B", "B", "B", "As", "As", "As", "As", "As", "As", "B", "B", "B", "B", "B", "B", "As", "As", "As", "As", "As", "As", "B", "B", "B", "B", "B", "B", "As", "As", "As", "As", "As", "As", "B", "B", "B", "B", "B", "B", "As", "As", "As", "As", "As", "As", "B", "B", "B", "B", "B", "B", "As", "As", "As", "As", "As", "As", "B", "B", "B", "B", "B", "B", "As", "As", "As", "As", "As", "As", "B", "B", "B", "B", "B", "B", "B", "B", "B", "Ta", "Ta", "Ta", "Ta", "Ta", "Ta", "Ta", "Ta", "B", "B", "B", "B", "B", "B", "B", "B", "Ta", "Ta", "Ta", "Ta", "Ta", "Ta", "Ta", "Ta", "B", "B", "B", "B", "B", "B", "B", "B", "Ta", "Ta", "Ta", "Ta", "Ta", "Ta", "Ta", "Ta", "B", "B", "B", "B", "B", "B", "B", "B", "Ta", "Ta", "Ta", "Ta", "Ta", "Ta", "Ta", "Ta"], "cartesian_positions_angstrom": [[6.77, 1.638, -12.719], [3.386, 1.638, -12.719], [1.695, 6.73, -12.68], [5.08, 6.73, -12.679], [1.695, 8.439, -12.073], [5.08, 8.439, -12.072], [3.386, 3.358, -12.068], [6.771, 3.358, -12.068], [5.078, 4.776, -11.214], [1.694, 4.776, -11.214], [0.005, 9.867, -11.157], [3.39, 9.867, -11.157], [5.08, 1.977, -11.091], [1.695, 1.977, -11.091], [3.39, 7.059, -11.029], [0.006, 7.059, -11.029], [0.004, 3.396, -10.22], [3.388, 3.396, -10.22], [3.383, 5.202, -9.057], [6.768, 5.202, -9.057], [6.77, 1.522, -9.04], [3.386, 1.522, -9.04], [6.768, 8.485, -8.886], [3.384, 8.485, -8.886], [1.691, 5.105, -7.776], [5.075, 5.104, -7.777], [1.692, 1.657, -7.762], [5.077, 1.657, -7.762], [1.691, 8.475, -7.727], [5.076, 8.475, -7.726], [1.694, 3.39, -6.626], [5.079, 3.39, -6.625], [5.077, 6.779, -6.562], [1.693, 6.779, -6.562], [1.693, 10.143, -6.537], [5.077, 10.143, -6.537], [3.385, 0.011, -5.36], [3.385, 3.384, -5.415], [3.385, 6.762, -5.374], [0.0, 0.011, -5.36], [0.001, 3.384, -5.415], [-0.0, 6.762, -5.374], [3.385, 1.703, -4.188], [3.385, 5.072, -4.192], [3.385, 8.46, -4.182], [0.001, 1.703, -4.188], [0.001, 5.072, -4.192], [0.001, 8.46, -4.182], [5.077, 8.461, -2.992], [5.077, 1.692, -2.992], [5.077, 5.077, -2.992], [1.692, 8.461, -2.992], [1.692, 1.692, -2.992], [1.692, 5.077, -2.992], [5.077, 0.0, -1.795], [5.077, 3.384, -1.795], [5.077, 6.769, -1.795], [1.692, 0.0, -1.795], [1.692, 3.384, -1.795], [1.692, 6.769, -1.795], [0.0, 6.769, -0.598], [0.0, 0.0, -0.598], [0.0, 3.384, -0.598], [3.384, 6.769, -0.598], [3.384, 0.0, -0.598], [3.384, 3.384, -0.598], [0.0, 8.461, 0.598], [0.0, 1.692, 0.598], [0.0, 5.077, 0.598], [3.384, 8.461, 0.598], [3.384, 1.692, 0.598], [3.384, 5.077, 0.598], [1.692, 5.077, 1.795], [1.692, 8.461, 1.795], [1.692, 1.692, 1.795], [5.077, 5.077, 1.795], [5.077, 8.461, 1.795], [5.077, 1.692, 1.795], [1.692, 6.769, 2.992], [1.692, 0.0, 2.992], [1.692, 3.384, 2.992], [5.077, 6.769, 2.992], [5.077, 0.0, 2.992], [5.077, 3.384, 2.992], [3.384, 3.375, 4.179], [3.384, 6.77, 4.186], [3.384, 0.0, 4.182], [-0.0, 3.379, 4.187], [-0.0, 6.773, 4.192], [-0.001, 0.002, 4.186], [3.385, 5.063, 5.362], [3.384, 8.472, 5.382], [3.383, 1.685, 5.382], [0.001, 5.075, 5.384], [0.0, 8.47, 5.393], [-0.001, 1.687, 5.386], [5.074, 1.683, 6.574], [1.69, 1.684, 6.575], [1.71, 5.076, 6.572], [5.059, 5.075, 6.571], [5.068, 8.469, 6.594], [1.699, 8.467, 6.596], [5.059, 6.764, 7.718], [1.72, 6.765, 7.725], [5.077, 3.384, 7.747], [1.695, 3.386, 7.748], [1.687, 0.002, 7.788], [5.079, 0.002, 7.788], [6.766, 6.717, 8.9], [3.382, 3.301, 8.993], [6.766, 3.306, 9.005], [3.38, 0.066, 9.038], [6.764, 0.066, 9.066], [5.19, 6.713, 9.758], [1.564, 6.712, 9.761], [3.379, 1.681, 9.804], [6.764, 1.678, 9.817], [3.376, 8.156, 10.47], [1.687, 3.086, 10.568], [5.07, 3.085, 10.569], [6.762, 8.242, 10.586], [5.058, 0.307, 10.673], [1.699, 0.307, 10.674], [3.379, 5.344, 10.67], [6.761, 5.313, 10.743], [1.674, 6.787, 11.578], [5.08, 6.788, 11.579], [3.377, 1.726, 11.651], [6.762, 1.716, 11.657], [5.056, 8.509, 12.212], [1.7, 8.509, 12.213], [3.378, 3.43, 12.265], [6.763, 3.41, 12.282], [6.763, 9.94, 13.088], [3.378, 9.938, 13.074], [1.691, 4.866, 13.086], [5.065, 4.866, 13.086], [6.763, 7.124, 13.269], [3.378, 7.125, 13.241], [1.689, 2.045, 13.31], [5.068, 2.045, 13.31], [6.762, 3.491, 14.156], [3.378, 3.493, 14.152], [1.688, 8.562, 14.132], [5.067, 8.562, 14.132], [6.763, 5.19, 14.796], [3.378, 5.193, 14.793], [1.688, 0.106, 14.795], [5.069, 0.106, 14.795], [6.763, 1.543, 15.662], [3.378, 1.544, 15.661], [1.688, 6.626, 15.651], [5.068, 6.626, 15.652], [6.764, 8.887, 15.84], [3.379, 8.886, 15.834], [1.688, 3.818, 15.848], [5.071, 3.818, 15.848], [6.763, 5.256, 16.706], [3.378, 5.256, 16.707], [1.686, 0.169, 16.704], [5.07, 0.169, 16.704], [6.763, 6.948, 17.354], [3.379, 6.949, 17.354], [1.686, 1.872, 17.354], [5.071, 1.872, 17.354], [6.763, 3.31, 18.216], [3.378, 3.31, 18.216], [1.687, 8.387, 18.222], [5.071, 8.387, 18.222], [6.764, 0.489, 18.419], [3.379, 0.489, 18.418], [1.688, 5.58, 18.42], [5.072, 5.58, 18.42]]}, "structure_relaxed_in_r2scan": {"lattice_angstrom": [[6.769, 0.0, 0.0], [0.0, 10.154, 0.0], [-1.696, 0.218, 32.014]], "species": ["B", "B", "B", "B", "B", "B", "B", "B", "Ta", "Ta", "Ta", "Ta", "Ta", "Ta", "Ta", "Ta", "B", "B", "As", "As", "As", "As", "As", "As", "B", "B", "B", "B", "B", "B", "As", "As", "As", "As", "As", "As", "B", "B", "B", "B", "B", "B", "As", "As", "As", "As", "As", "As", "B", "B", "B", "B", "B", "B", "As", "As", "As", "As", "As", "As", "B", "B", "B", "B", "B", "B", "As", "As", "As", "As", "As", "As", "B", "B", "B", "B", "B", "B", "As", "As", "As", "As", "As", "As", "B", "B", "B", "B", "B", "B", "As", "As", "As", "As", "As", "As", "B", "B", "B", "B", "B", "B", "As", "As", "As", "As", "As", "As", "B", "B", "B", "B", "B", "B", "B", "B", "B", "Ta", "Ta", "Ta", "Ta", "Ta", "Ta", "Ta", "Ta", "B", "B", "B", "B", "B", "B", "B", "B", "Ta", "Ta", "Ta", "Ta", "Ta", "Ta", "Ta", "Ta", "B", "B", "B", "B", "B", "B", "B", "B", "Ta", "Ta", "Ta", "Ta", "Ta", "Ta", "Ta", "Ta", "B", "B", "B", "B", "B", "B", "B", "B", "Ta", "Ta", "Ta", "Ta", "Ta", "Ta", "Ta", "Ta"], "cartesian_positions_angstrom": [[6.769, 1.648, -12.73], [3.386, 1.648, -12.73], [1.693, 6.765, -12.706], [5.077, 6.765, -12.705], [1.693, 8.456, -12.115], [5.077, 8.456, -12.116], [3.383, 3.362, -12.075], [6.772, 3.362, -12.075], [5.077, 4.788, -11.257], [1.693, 4.787, -11.266], [-0.001, 9.843, -11.187], [3.387, 9.843, -11.187], [5.077, 1.975, -11.087], [1.693, 1.976, -11.088], [3.385, 7.092, -11.051], [0.0, 7.092, -11.051], [0.0, 3.418, -10.24], [3.386, 3.418, -10.24], [3.388, 5.214, -9.077], [6.767, 5.214, -9.078], [6.77, 1.464, -9.049], [3.383, 1.464, -9.049], [6.77, 8.504, -8.874], [3.383, 8.504, -8.874], [1.692, 5.097, -7.815], [5.077, 5.098, -7.809], [1.692, 1.647, -7.795], [5.077, 1.65, -7.799], [1.692, 8.476, -7.718], [5.077, 8.474, -7.72], [1.692, 3.382, -6.65], [5.077, 3.382, -6.649], [5.077, 6.767, -6.57], [1.692, 6.766, -6.573], [1.692, 10.147, -6.538], [5.077, 10.148, -6.542], [3.385, 0.017, -5.357], [3.384, 3.378, -5.424], [3.384, 6.753, -5.377], [-0.0, 0.017, -5.357], [0.0, 3.378, -5.424], [0.0, 6.753, -5.377], [3.385, 1.703, -4.188], [3.384, 5.065, -4.197], [3.385, 8.457, -4.185], [0.0, 1.703, -4.188], [0.0, 5.065, -4.197], [0.0, 8.457, -4.185], [5.077, 8.461, -2.992], [5.077, 1.692, -2.992], [5.077, 5.077, -2.992], [1.692, 8.461, -2.992], [1.692, 1.692, -2.992], [1.692, 5.077, -2.992], [5.077, 0.0, -1.795], [5.077, 3.384, -1.795], [5.077, 6.769, -1.795], [1.692, 0.0, -1.795], [1.692, 3.384, -1.795], [1.692, 6.769, -1.795], [0.0, 6.769, -0.598], [0.0, 0.0, -0.598], [0.0, 3.384, -0.598], [3.384, 6.769, -0.598], [3.384, 0.0, -0.598], [3.384, 3.384, -0.598], [0.0, 8.461, 0.598], [0.0, 1.692, 0.598], [0.0, 5.077, 0.598], [3.384, 8.461, 0.598], [3.384, 1.692, 0.598], [3.384, 5.077, 0.598], [1.692, 5.077, 1.795], [1.692, 8.461, 1.795], [1.692, 1.692, 1.795], [5.077, 5.077, 1.795], [5.077, 8.461, 1.795], [5.077, 1.692, 1.795], [1.692, 6.769, 2.992], [1.692, 0.0, 2.992], [1.692, 3.384, 2.992], [5.077, 6.769, 2.992], [5.077, 0.0, 2.992], [5.077, 3.384, 2.992], [3.384, 3.376, 4.178], [3.384, 6.774, 4.19], [3.384, 0.003, 4.183], [-0.0, 3.384, 4.191], [-0.0, 6.775, 4.195], [-0.0, 0.002, 4.19], [3.384, 5.064, 5.361], [3.384, 8.478, 5.387], [3.384, 1.689, 5.387], [-0.0, 5.08, 5.386], [-0.0, 8.471, 5.399], [-0.001, 1.691, 5.391], [5.074, 1.69, 6.584], [1.693, 1.69, 6.584], [1.709, 5.074, 6.563], [5.059, 5.074, 6.563], [5.069, 8.476, 6.594], [1.699, 8.476, 6.594], [5.033, 6.764, 7.725], [1.736, 6.764, 7.726], [5.077, 3.4, 7.751], [1.689, 3.4, 7.751], [1.685, 0.002, 7.796], [5.081, 0.002, 7.796], [6.768, 6.752, 8.88], [3.382, 3.324, 8.983], [6.767, 3.334, 8.976], [3.382, 0.082, 9.035], [6.767, 0.091, 9.038], [5.185, 6.745, 9.78], [1.578, 6.745, 9.781], [3.382, 1.701, 9.807], [6.766, 1.705, 9.809], [3.381, 8.182, 10.5], [1.683, 3.099, 10.592], [5.08, 3.099, 10.592], [6.766, 8.239, 10.606], [5.072, 0.327, 10.702], [1.692, 0.327, 10.702], [3.382, 5.371, 10.691], [6.766, 5.34, 10.746], [1.676, 6.792, 11.59], [5.087, 6.792, 11.59], [3.382, 1.738, 11.653], [6.766, 1.734, 11.663], [5.056, 8.512, 12.23], [1.707, 8.512, 12.23], [3.381, 3.43, 12.282], [6.766, 3.409, 12.294], [6.766, 9.94, 13.107], [3.381, 9.941, 13.092], [1.694, 4.868, 13.097], [5.069, 4.868, 13.097], [6.766, 7.122, 13.292], [3.381, 7.118, 13.254], [1.692, 2.041, 13.312], [5.07, 2.041, 13.312], [6.766, 3.488, 14.176], [3.381, 3.485, 14.171], [1.69, 8.555, 14.15], [5.072, 8.555, 14.15], [6.766, 5.164, 14.803], [3.381, 5.168, 14.805], [1.691, 0.089, 14.806], [5.072, 0.089, 14.806], [6.766, 1.524, 15.678], [3.381, 1.528, 15.681], [1.689, 6.605, 15.664], [5.073, 6.605, 15.664], [6.766, 8.864, 15.858], [3.381, 8.862, 15.848], [1.687, 3.79, 15.873], [5.075, 3.79, 15.873], [6.766, 5.228, 16.721], [3.381, 5.227, 16.724], [1.689, 0.138, 16.718], [5.073, 0.138, 16.718], [6.765, 6.904, 17.356], [3.381, 6.903, 17.356], [1.689, 1.83, 17.367], [5.073, 1.83, 17.367], [6.766, 3.26, 18.242], [3.381, 3.264, 18.251], [1.69, 8.344, 18.223], [5.072, 8.344, 18.223], [6.766, 0.449, 18.434], [3.381, 0.449, 18.431], [1.688, 5.546, 18.438], [5.074, 5.546, 18.438]]}}, {"contact_face": "(110)", "contact_strains_percent": [-2.2, -4.0], "area_angstrom2": 68.7, "formula": "As66B104Ta40", "electron_barrier_eV": 1.14, "hole_barrier_eV": 0.62, "interface_energy_J_per_m2": 2.83, "k_mesh": [4, 4, 1], "largest_force_eV_per_angstrom": 0.046, "relaxation_settled": true, "thickest_mixed_layer_angstrom": 0.2, "contact_atoms": 80, "contact_atoms_over_3.6_angstrom_from_the_semiconductors": 46, "structure_from_the_learned_potential": {"lattice_angstrom": [[3.384, 6.769, 0.0], [-6.769, 6.769, 0.0], [-2.919, 1.079, 39.725]], "species": ["Ta", "Ta", "Ta", "Ta", "Ta", "Ta", "Ta", "Ta", "Ta", "Ta", "B", "B", "B", "B", "B", "B", "B", "B", "B", "B", "Ta", "B", "Ta", "Ta", "Ta", "B", "Ta", "As", "As", "As", "As", "As", "As", "B", "B", "B", "B", "B", "B", "As", "As", "As", "As", "As", "As", "B", "B", "B", "B", "B", "B", "As", "As", "As", "As", "As", "As", "B", "B", "B", "B", "B", "B", "As", "As", "As", "As", "As", "As", "B", "B", "B", "B", "B", "B", "As", "As", "As", "As", "As", "As", "B", "B", "B", "B", "B", "B", "As", "As", "As", "As", "As", "As", "B", "B", "B", "B", "B", "B", "As", "As", "As", "As", "As", "As", "B", "B", "B", "B", "B", "B", "As", "As", "As", "As", "As", "As", "B", "B", "B", "B", "B", "B", "As", "As", "As", "As", "As", "As", "B", "B", "B", "B", "B", "B", "As", "As", "As", "As", "As", "As", "B", "B", "B", "B", "B", "B", "As", "As", "As", "As", "As", "As", "B", "B", "Ta", "Ta", "Ta", "Ta", "Ta", "B", "B", "B", "B", "B", "B", "B", "B", "B", "B", "Ta", "Ta", "Ta", "Ta", "Ta", "Ta", "Ta", "Ta", "Ta", "Ta", "B", "B", "B", "B", "B", "B", "B", "B", "B", "B", "Ta", "Ta", "Ta", "Ta", "Ta", "Ta", "Ta", "Ta", "Ta", "Ta", "B", "B", "B", "B", "B", "B", "B", "B", "B", "B"], "cartesian_positions_angstrom": [[-1.225, 8.954, -16.656], [-3.965, 7.591, -16.652], [-3.27, 13.021, -16.641], [0.772, 4.887, -16.629], [-1.92, 3.537, -16.599], [-3.622, 10.344, -15.812], [1.094, 7.618, -15.707], [0.419, 2.212, -15.708], [-4.303, 4.938, -15.7], [-1.594, 6.275, -15.675], [-2.625, 8.347, -14.919], [2.153, 5.607, -14.868], [-5.365, 7.013, -14.725], [0.032, 9.765, -14.681], [-0.614, 4.298, -14.641], [-1.732, 9.881, -14.501], [-4.416, 8.529, -14.463], [-2.372, 4.439, -14.423], [-0.342, 0.355, -14.42], [0.354, 5.776, -14.392], [1.474, 3.83, -13.596], [-3.174, 9.397, -13.575], [-3.421, 6.677, -13.494], [-1.494, 2.394, -13.48], [-2.695, 11.871, -13.442], [1.616, 6.59, -13.43], [-0.865, 8.035, -13.402], [-1.678, 10.12, -11.501], [1.682, 7.179, -11.466], [-5.047, 7.069, -11.37], [-1.721, 6.351, -11.357], [-1.669, 3.712, -11.279], [-5.112, 9.762, -11.226], [0.011, 6.796, -10.247], [-0.005, 0.047, -10.235], [-3.337, 10.051, -10.195], [-3.407, 3.459, -10.169], [-3.385, 6.744, -10.125], [-0.002, 3.385, -10.07], [-3.39, 11.83, -9.065], [-0.021, 8.49, -9.017], [0.071, 5.109, -8.968], [-3.331, 8.441, -8.937], [-3.434, 5.077, -8.934], [-0.04, 1.685, -8.919], [-1.681, 5.096, -7.797], [-1.729, 11.855, -7.78], [1.729, 5.09, -7.782], [-5.068, 8.45, -7.775], [1.658, 8.448, -7.766], [-1.671, 8.458, -7.755], [-1.694, 3.394, -6.594], [-5.065, 10.157, -6.591], [-1.7, 10.161, -6.579], [-5.088, 6.768, -6.574], [-1.679, 6.768, -6.573], [1.694, 6.766, -6.57], [-6.771, 6.777, -5.374], [0.002, 3.386, -5.394], [0.004, 6.76, -5.375], [-3.385, 3.395, -5.388], [-3.384, 6.767, -5.387], [-3.386, 10.152, -5.379], [0.001, 1.699, -4.186], [0.001, 5.072, -4.185], [0.002, 8.464, -4.191], [-3.383, 5.08, -4.186], [-3.385, 8.459, -4.188], [-3.385, 11.848, -4.186], [-5.077, 5.077, -2.992], [-5.077, 8.461, -2.992], [1.692, 5.077, -2.992], [-1.692, 1.692, -2.992], [-1.692, 5.077, -2.992], [-1.692, 8.461, -2.992], [-5.077, 6.769, -1.795], [-5.077, 10.154, -1.795], [1.692, 6.769, -1.795], [-1.692, 3.384, -1.795], [-1.692, 6.769, -1.795], [-1.692, 10.154, -1.795], [-3.384, 3.384, -0.598], [-3.384, 6.769, -0.598], [-3.384, 10.154, -0.598], [-6.769, 6.769, -0.598], [0.0, 3.384, -0.598], [0.0, 6.769, -0.598], [-3.384, 5.077, 0.598], [-3.384, 8.461, 0.598], [-3.384, 11.846, 0.598], [0.0, 1.692, 0.598], [0.0, 5.077, 0.598], [0.0, 8.461, 0.598], [-1.692, 1.692, 1.795], [-1.692, 5.077, 1.795], [-1.692, 8.461, 1.795], [-5.077, 5.077, 1.795], [-5.077, 8.461, 1.795], [1.692, 5.077, 1.795], [-1.692, 3.384, 2.992], [-1.692, 6.769, 2.992], [-1.692, 10.154, 2.992], [-5.077, 6.769, 2.992], [-5.077, 10.154, 2.992], [1.692, 6.769, 2.992], [-6.77, 6.765, 4.189], [-0.001, 3.383, 4.188], [-0.002, 6.765, 4.187], [-3.384, 3.384, 4.187], [-3.385, 6.767, 4.188], [-3.385, 10.155, 4.188], [-0.002, 1.689, 5.38], [-0.005, 5.074, 5.388], [-0.0, 8.459, 5.377], [-3.381, 5.077, 5.388], [-3.383, 8.463, 5.379], [-3.385, 11.845, 5.392], [-5.077, 8.459, 6.566], [-1.69, 8.453, 6.572], [-1.696, 1.696, 6.572], [-1.685, 11.833, 6.586], [1.682, 5.084, 6.585], [-1.693, 5.074, 6.597], [1.67, 3.38, 7.762], [-5.057, 6.769, 7.762], [-1.684, 10.126, 7.779], [1.683, 6.792, 7.779], [-1.675, 6.78, 7.787], [-1.711, 3.371, 7.787], [-3.401, 10.13, 8.925], [-6.755, 6.786, 8.928], [-0.023, 3.402, 8.975], [-3.366, 6.743, 8.973], [0.003, 6.814, 9.016], [-0.004, 10.106, 9.017], [-3.381, 11.84, 10.059], [-3.398, 8.446, 10.14], [0.004, 1.699, 10.149], [-0.013, 5.119, 10.157], [-3.376, 5.031, 10.165], [-0.002, 8.462, 10.34], [1.712, 5.076, 11.258], [-1.712, 11.838, 11.279], [-5.081, 8.451, 11.322], [-1.691, 5.074, 11.389], [-1.808, 8.46, 11.471], [-1.587, 1.704, 11.494], [-4.956, 10.196, 12.443], [-5.213, 6.719, 12.479], [-2.083, 6.703, 12.587], [2.005, 6.63, 12.593], [-1.305, 3.472, 12.615], [-1.998, 10.262, 12.612], [-0.932, 10.27, 14.542], [1.128, 6.285, 14.543], [-3.404, 11.803, 14.557], [0.653, 3.697, 14.649], [-3.981, 6.404, 14.651], [-1.259, 7.789, 14.695], [-2.108, 2.337, 14.699], [-3.073, 4.427, 15.52], [-0.327, 5.777, 15.531], [-5.099, 8.504, 15.544], [-2.38, 9.863, 15.588], [2.337, 7.135, 15.605], [-0.096, 1.844, 15.82], [-4.133, 9.974, 15.825], [-2.082, 5.906, 15.843], [-1.479, 11.397, 15.932], [0.589, 7.296, 16.004], [-5.87, 6.672, 16.829], [-3.162, 8.028, 16.843], [-1.142, 3.962, 16.861], [1.586, 5.307, 16.868], [-0.463, 9.391, 16.904], [1.219, 2.638, 17.736], [-3.513, 5.349, 17.751], [-0.816, 6.696, 17.762], [-2.847, 10.768, 17.765], [1.904, 8.061, 17.775], [2.89, 6.09, 18.683], [-2.532, 3.383, 18.695], [-4.562, 7.438, 18.674], [0.174, 4.732, 18.683], [-1.863, 8.791, 18.696], [1.104, 6.263, 19.056], [-0.935, 10.332, 19.068], [-6.335, 7.616, 19.045], [-1.608, 4.908, 19.058], [-3.641, 8.968, 19.047], [0.055, 8.351, 19.983], [-5.353, 5.644, 19.981], [-0.616, 2.934, 19.974], [-2.652, 6.994, 19.986], [2.094, 4.289, 19.974], [-2.328, 9.739, 20.876], [2.416, 7.034, 20.866], [-3.012, 4.326, 20.879], [-5.033, 8.384, 20.871], [-0.297, 5.678, 20.869], [-3.36, 11.836, 21.809], [-2.025, 2.357, 21.799], [-4.055, 6.412, 21.818], [0.698, 3.696, 21.774], [-1.344, 7.764, 21.807], [1.634, 5.24, 22.151], [-0.418, 9.292, 22.18], [-5.822, 6.59, 22.184], [-1.098, 3.874, 22.156], [-3.125, 7.937, 22.181]]}, "structure_relaxed_in_r2scan": {"lattice_angstrom": [[3.384, 6.769, 0.0], [-6.769, 6.769, 0.0], [-2.924, 1.062, 39.795]], "species": ["Ta", "Ta", "Ta", "Ta", "Ta", "Ta", "Ta", "Ta", "Ta", "Ta", "B", "B", "B", "B", "B", "B", "B", "B", "B", "B", "Ta", "B", "Ta", "Ta", "Ta", "B", "Ta", "As", "As", "As", "As", "As", "As", "B", "B", "B", "B", "B", "B", "As", "As", "As", "As", "As", "As", "B", "B", "B", "B", "B", "B", "As", "As", "As", "As", "As", "As", "B", "B", "B", "B", "B", "B", "As", "As", "As", "As", "As", "As", "B", "B", "B", "B", "B", "B", "As", "As", "As", "As", "As", "As", "B", "B", "B", "B", "B", "B", "As", "As", "As", "As", "As", "As", "B", "B", "B", "B", "B", "B", "As", "As", "As", "As", "As", "As", "B", "B", "B", "B", "B", "B", "As", "As", "As", "As", "As", "As", "B", "B", "B", "B", "B", "B", "As", "As", "As", "As", "As", "As", "B", "B", "B", "B", "B", "B", "As", "As", "As", "As", "As", "As", "B", "B", "B", "B", "B", "B", "As", "As", "As", "As", "As", "As", "B", "B", "Ta", "Ta", "Ta", "Ta", "Ta", "B", "B", "B", "B", "B", "B", "B", "B", "B", "B", "Ta", "Ta", "Ta", "Ta", "Ta", "Ta", "Ta", "Ta", "Ta", "Ta", "B", "B", "B", "B", "B", "B", "B", "B", "B", "B", "Ta", "Ta", "Ta", "Ta", "Ta", "Ta", "Ta", "Ta", "Ta", "Ta", "B", "B", "B", "B", "B", "B", "B", "B", "B", "B"], "cartesian_positions_angstrom": [[-1.214, 8.949, -16.675], [-3.949, 7.587, -16.683], [-3.258, 13.004, -16.677], [0.781, 4.87, -16.669], [-1.913, 3.528, -16.617], [-3.616, 10.326, -15.853], [1.095, 7.603, -15.712], [0.42, 2.199, -15.705], [-4.299, 4.938, -15.726], [-1.593, 6.277, -15.705], [-2.634, 8.359, -14.929], [2.165, 5.583, -14.931], [-5.348, 7.005, -14.768], [0.045, 9.753, -14.707], [-0.606, 4.289, -14.683], [-1.732, 9.89, -14.536], [-4.422, 8.521, -14.484], [-2.366, 4.426, -14.417], [-0.322, 0.347, -14.432], [0.368, 5.756, -14.422], [1.458, 3.834, -13.64], [-3.204, 9.482, -13.637], [-3.404, 6.683, -13.548], [-1.506, 2.387, -13.494], [-2.673, 11.873, -13.466], [1.709, 6.451, -13.444], [-0.88, 8.041, -13.402], [-1.655, 10.121, -11.477], [1.668, 7.132, -11.48], [-5.053, 7.078, -11.343], [-1.74, 6.371, -11.337], [-1.66, 3.737, -11.265], [-5.122, 9.743, -11.232], [0.003, 6.776, -10.237], [-0.023, 0.052, -10.228], [-3.338, 10.052, -10.2], [-3.405, 3.469, -10.166], [-3.395, 6.752, -10.115], [0.001, 3.384, -10.067], [-3.399, 11.829, -9.055], [-0.015, 8.487, -9.013], [0.059, 5.104, -8.95], [-3.334, 8.437, -8.926], [-3.432, 5.089, -8.918], [-0.049, 1.685, -8.915], [-1.684, 5.099, -7.78], [-1.734, 11.854, -7.773], [1.724, 5.089, -7.772], [-5.074, 8.449, -7.77], [1.655, 8.445, -7.758], [-1.668, 8.458, -7.752], [-1.698, 3.392, -6.586], [-5.07, 10.153, -6.584], [-1.701, 10.159, -6.576], [-5.093, 6.768, -6.569], [-1.677, 6.769, -6.563], [1.692, 6.766, -6.561], [-6.772, 6.776, -5.369], [-0.0, 3.385, -5.39], [0.004, 6.76, -5.368], [-3.387, 3.397, -5.385], [-3.386, 6.767, -5.384], [-3.387, 10.15, -5.378], [-0.0, 1.697, -4.184], [-0.0, 5.072, -4.182], [0.001, 8.465, -4.189], [-3.384, 5.079, -4.185], [-3.386, 8.459, -4.186], [-3.386, 11.846, -4.184], [-5.077, 5.077, -2.992], [-5.077, 8.461, -2.992], [1.692, 5.077, -2.992], [-1.692, 1.692, -2.992], [-1.692, 5.077, -2.992], [-1.692, 8.461, -2.992], [-5.077, 6.769, -1.795], [-5.077, 10.154, -1.795], [1.692, 6.769, -1.795], [-1.692, 3.384, -1.795], [-1.692, 6.769, -1.795], [-1.692, 10.154, -1.795], [-3.384, 3.384, -0.598], [-3.384, 6.769, -0.598], [-3.384, 10.154, -0.598], [-6.769, 6.769, -0.598], [0.0, 3.384, -0.598], [0.0, 6.769, -0.598], [-3.384, 5.077, 0.598], [-3.384, 8.461, 0.598], [-3.384, 11.846, 0.598], [0.0, 1.692, 0.598], [0.0, 5.077, 0.598], [0.0, 8.461, 0.598], [-1.692, 1.692, 1.795], [-1.692, 5.077, 1.795], [-1.692, 8.461, 1.795], [-5.077, 5.077, 1.795], [-5.077, 8.461, 1.795], [1.692, 5.077, 1.795], [-1.692, 3.384, 2.992], [-1.692, 6.769, 2.992], [-1.692, 10.154, 2.992], [-5.077, 6.769, 2.992], [-5.077, 10.154, 2.992], [1.692, 6.769, 2.992], [-6.77, 6.77, 4.184], [-0.001, 3.388, 4.184], [-0.003, 6.771, 4.183], [-3.384, 3.39, 4.183], [-3.386, 6.772, 4.184], [-3.386, 10.159, 4.184], [-0.005, 1.694, 5.372], [-0.008, 5.081, 5.379], [-0.004, 8.467, 5.371], [-3.383, 5.082, 5.38], [-3.385, 8.469, 5.372], [-3.388, 11.85, 5.384], [-5.08, 8.47, 6.557], [-1.694, 8.464, 6.564], [-1.7, 1.705, 6.563], [-1.688, 11.843, 6.573], [1.677, 5.094, 6.573], [-1.695, 5.083, 6.584], [1.664, 3.394, 7.749], [-5.063, 6.778, 7.745], [-1.692, 10.141, 7.768], [1.679, 6.801, 7.766], [-1.683, 6.787, 7.772], [-1.712, 3.383, 7.774], [-3.413, 10.153, 8.914], [-6.758, 6.802, 8.909], [-0.027, 3.412, 8.964], [-3.374, 6.759, 8.953], [-0.004, 6.818, 8.999], [-0.007, 10.129, 8.995], [-3.395, 11.871, 10.048], [-3.407, 8.463, 10.115], [-0.0, 1.707, 10.137], [-0.022, 5.124, 10.155], [-3.383, 5.052, 10.153], [-0.004, 8.479, 10.295], [1.707, 5.098, 11.263], [-1.73, 11.862, 11.263], [-5.084, 8.465, 11.321], [-1.705, 5.088, 11.392], [-1.809, 8.49, 11.424], [-1.601, 1.714, 11.462], [-4.886, 10.211, 12.439], [-5.2, 6.736, 12.48], [-2.011, 6.769, 12.554], [1.958, 6.651, 12.596], [-1.348, 3.444, 12.599], [-2.035, 10.283, 12.562], [-0.888, 10.181, 14.604], [1.139, 6.304, 14.581], [-3.354, 11.805, 14.621], [0.658, 3.625, 14.676], [-3.982, 6.385, 14.687], [-1.221, 7.733, 14.734], [-2.084, 2.356, 14.752], [-3.06, 4.406, 15.571], [-0.315, 5.756, 15.567], [-5.08, 8.48, 15.544], [-2.363, 9.829, 15.614], [2.361, 7.126, 15.638], [-0.07, 1.822, 15.855], [-4.132, 9.964, 15.85], [-2.07, 5.887, 15.894], [-1.454, 11.361, 15.96], [0.603, 7.283, 16.05], [-5.857, 6.648, 16.87], [-3.14, 7.997, 16.86], [-1.126, 3.938, 16.893], [1.598, 5.29, 16.879], [-0.444, 9.374, 16.963], [1.234, 2.624, 17.769], [-3.509, 5.331, 17.794], [-0.81, 6.682, 17.805], [-2.84, 10.749, 17.794], [1.914, 8.045, 17.818], [2.901, 6.07, 18.715], [-2.522, 3.368, 18.738], [-4.552, 7.426, 18.702], [0.19, 4.715, 18.714], [-1.86, 8.778, 18.733], [1.117, 6.235, 19.079], [-0.932, 10.314, 19.107], [-6.324, 7.594, 19.075], [-1.598, 4.885, 19.094], [-3.631, 8.948, 19.076], [0.064, 8.329, 20.016], [-5.346, 5.624, 20.006], [-0.606, 2.913, 20.0], [-2.643, 6.974, 20.015], [2.107, 4.27, 20.002], [-2.329, 9.718, 20.927], [2.422, 7.014, 20.912], [-3.006, 4.302, 20.931], [-5.028, 8.363, 20.922], [-0.29, 5.66, 20.912], [-3.354, 11.816, 21.855], [-2.02, 2.339, 21.85], [-4.05, 6.394, 21.867], [0.707, 3.677, 21.81], [-1.342, 7.748, 21.857], [1.639, 5.213, 22.185], [-0.417, 9.271, 22.23], [-5.818, 6.565, 22.229], [-1.098, 3.848, 22.197], [-3.121, 7.911, 22.232]]}}], "run_times": ["structure search with the learned potential PET-MAD, 2 runs (173 to 210 atoms): 1,019 to 1,204 s each on 16 vCPUs (AMD EPYC).", "r²SCAN relaxation in our DFT code, 2 runs (173 to 210 atoms): 233 to 330 s each on 16 vCPUs (AMD EPYC, Intel Xeon).", "r²SCAN single point in our DFT code (173 atoms): 543 s on 16 vCPUs (AMD EPYC).", "r²SCAN single point in our DFT code (210 atoms): 293 s on 60 vCPUs (Intel Xeon)."]}